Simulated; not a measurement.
{"material": "LaPd₃ on InGaP₂(110)", "family": "metallic compounds on III–V and II–VI semiconductors", "design": {"semiconductor": "InGaP2", "face": "(110)", "contact": "LaPd3"}, "name": "LaPd₃ on InGaP₂(110)", "semiconductor": "InGaP2", "semiconductor_face": "(110)", "contact": "LaPd3", "contact_structure": "relaxed from COD 1523422", "contact_space_group": "Pm-3m", "spin": "none, so any magnetic order is left out", "terminating_element": null, "segregated_element": null, "method": "Periodic cells of alternating semiconductor and contact, each with two interfaces and its own orientation of the contact, which takes the strain. The learned potential PET-MAD chose each cell's endings and arrangement. Our DFT code then relaxed all but the semiconductor's middle in r²SCAN (PAW, 480 eV). A barrier joins r²SCAN's Fermi level to the bulk's HSE06 band edges through the electrostatic potential in that middle, with spin–orbit coupling in the valence edge. It and the interface energy are means of the cell's two interfaces. The interface energy is against the bulk semiconductor and the strained contact, whose strain energy is the learned potential's, at the chemical potentials given, which are in the middle of any range that is left free, and against the pure element for any added atoms. That with no reservoir has each cell at the potentials that favour it least, of those that the two crystals allow with the difference between the two mixed elements held as given. A relaxation has settled once its forces are under 0.12 eV/Å and the next step promises under 0.03 eV, or once they are under 0.35 eV/Å and two steps have gained under 0.03 eV.", "check_against_measurements": {"summary": "This method failed its comparison with measurements on such contacts. Against 47 published barriers of cleanly laid contacts on III–V crystals, nearly all pure metals and two on an antimony-covered face, it was 0.30 eV off (root mean square), and 0.19 eV too low on average. The difference between two contacts on one crystal was 0.22 eV off, which is worse than the 0.17 eV of predicting none, though the difference between two semiconductors under one metal did beat that. These compounds, the ordered alloys and interface energies are unchecked. So these values are this method's, and aren't known to be a real contact's.", "properties": {}}, "notes": ["every interface is clean and at 0 K; the search lets the outer 3 to 4 Å of each crystal mix, which for a reactive metal can take up most or all of the contact, as that may be only 11 Å thick", "the search is short and can miss the lowest arrangement, and the barriers have no image lowering or band bending", "the k-mesh is shifted to leave out the zone's centre, so states at a band's very edge aren't sampled; a negative barrier means that the Fermi level lies in the band, and its size is rough", "VASP supplied the band edges' small steps from the k-mesh to the true extrema, and the spin–orbit shift", "the two mixed elements' chemical potentials differ as the energies of formation of InP and GaP do, or as nearly as the contact allows", "InGaP₂ is an ordered crystal, which stands for the alloy with equal parts"], "caution": "Some of these results are doubtful; see the notes after them.", "electron_barrier_eV": 0.81, "hole_barrier_eV": 0.93, "hse06_band_gap_eV": 1.73, "interface_energy_J_per_m2": -0.15, "interface_energy_with_no_reservoir_J_per_m2": 0.53, "values_are": "means over the cells", "cells_without_a_result": 0, "barrier_standard_error_eV": 0.08, "barrier_standard_error_is": "from these cells' scatter", "chemical_potentials_against_the_elements_eV": {"In": -0.35, "Ga": -0.64, "P": -0.35, "La": -1.66, "Pd": -0.55}, "cells": [{"contact_face": "(110)", "contact_strains_percent": [-3.8, -4.7], "area_angstrom2": 45.7, "formula": "Ga12In12La11P29Pd25", "electron_barrier_eV": 0.68, "hole_barrier_eV": 1.05, "interface_energy_J_per_m2": -0.46, "rough_electron_barriers_at_the_semiconductors_upper_and_lower_faces_from_the_field_in_its_middle_eV": [0.55, 0.81], "k_mesh": [4, 4, 1], "largest_force_eV_per_angstrom": 0.087, "relaxation_settled": true, "thickest_mixed_layer_angstrom": 5.0, "contact_atoms": 36, "contact_atoms_over_3.6_angstrom_from_the_semiconductors": 14, "structure_from_the_learned_potential": {"lattice_angstrom": [[4.002, 5.714, 0.0], [-4.002, 5.714, 0.0], [-2.245, 1.514, 41.322]], "species": ["Pd", "Pd", "La", "La", "P", "Pd", "Pd", "Pd", "La", "P", "P", "Pd", "La", "Pd", "In", "P", "In", "P", "P", "P", "Ga", "Ga", "In", "In", "P", "P", "Ga", "P", "Ga", "P", "P", "In", "P", "In", "Ga", "P", "Ga", "P", "P", "In", "P", "In", "Ga", "P", "Ga", "P", "P", "In", "P", "In", "Ga", "P", "Ga", "P", "P", "P", "In", "In", "Ga", "Ga", "P", "Pd", "La", "P", "Pd", "P", "La", "La", "P", "Pd", "Pd", "Pd", "Pd", "La", "La", "Pd", "Pd", "Pd", "Pd", "Pd", "Pd", "Pd", "Pd", "La", "La", "Pd", "Pd", "Pd", "Pd"], "cartesian_positions_angstrom": [[-1.853, 4.697, -18.191], [1.46, 4.845, -18.264], [-2.379, 7.651, -18.224], [1.8, 7.695, -17.712], [-0.142, 10.894, -17.844], [-0.333, 6.24, -16.636], [-0.041, 3.584, -16.316], [-0.966, 9.441, -16.249], [-2.472, 4.827, -14.793], [-0.152, 7.739, -14.837], [-0.849, 2.069, -14.639], [1.496, 2.164, -14.547], [1.666, 5.323, -14.233], [-0.788, 6.384, -12.959], [1.999, 8.456, -12.158], [0.004, 10.183, -12.139], [-2.017, 8.602, -11.933], [-0.084, 4.422, -11.834], [2.018, 6.981, -10.077], [-2.007, 7.009, -9.987], [0.024, 11.37, -10.068], [0.006, 5.708, -9.888], [2.005, 8.548, -8.045], [-1.995, 8.587, -7.988], [0.013, 10.121, -8.027], [-0.003, 4.393, -7.941], [4.002, 5.714, -6.003], [-2.001, 7.021, -6.003], [0.0, 5.714, -6.003], [2.001, 7.021, -6.003], [0.0, 10.119, -4.002], [2.001, 2.857, -4.002], [0.0, 4.406, -4.002], [-2.001, 2.857, -4.002], [4.002, 5.714, -2.001], [-2.001, 7.021, -2.001], [0.0, 5.714, -2.001], [2.001, 7.021, -2.001], [0.0, 10.119, 0.0], [2.001, 2.857, 0.0], [0.0, 4.406, 0.0], [-2.001, 2.857, 0.0], [4.002, 5.714, 2.001], [-2.001, 7.021, 2.001], [0.0, 5.714, 2.001], [2.001, 7.021, 2.001], [0.0, 10.119, 4.002], [2.001, 2.857, 4.002], [0.0, 4.406, 4.002], [-2.001, 2.857, 4.002], [4.002, 5.714, 6.003], [-2.001, 7.021, 6.003], [0.0, 5.714, 6.003], [2.001, 7.021, 6.003], [-0.04, 10.112, 7.902], [-0.002, 4.396, 8.043], [-1.959, 8.47, 8.068], [1.88, 8.452, 8.13], [0.302, 6.374, 9.483], [0.629, 10.632, 10.088], [-1.958, 6.857, 10.286], [1.456, 8.232, 10.907], [0.136, 3.392, 10.94], [1.668, 5.784, 11.348], [-0.728, 9.771, 11.973], [1.414, 9.25, 13.206], [-0.578, 6.735, 13.195], [3.406, 6.479, 13.632], [1.433, 3.391, 13.567], [-2.458, 5.015, 15.145], [1.396, 7.809, 15.244], [1.359, 5.082, 15.25], [-2.526, 7.685, 15.454], [-0.558, 9.293, 16.748], [-0.56, 3.564, 16.783], [3.398, 6.405, 16.795], [-0.518, 6.41, 16.807], [-2.573, 4.981, 18.314], [1.451, 4.986, 18.351], [1.451, 7.874, 18.375], [-2.568, 7.85, 18.358], [-0.62, 9.306, 19.914], [-0.483, 3.555, 19.947], [-0.576, 6.398, 19.88], [3.46, 6.421, 19.955], [1.295, 7.905, 21.382], [-2.489, 7.932, 21.515], [1.539, 5.0, 21.675], [-2.54, 4.888, 21.357]]}, "structure_relaxed_in_r2scan": {"lattice_angstrom": [[4.002, 5.714, 0.0], [-4.002, 5.714, 0.0], [-2.235, 1.522, 41.378]], "species": ["Pd", "Pd", "La", "La", "P", "Pd", "Pd", "Pd", "La", "P", "P", "Pd", "La", "Pd", "In", "P", "In", "P", "P", "P", "Ga", "Ga", "In", "In", "P", "P", "Ga", "P", "Ga", "P", "P", "In", "P", "In", "Ga", "P", "Ga", "P", "P", "In", "P", "In", "Ga", "P", "Ga", "P", "P", "In", "P", "In", "Ga", "P", "Ga", "P", "P", "P", "In", "In", "Ga", "Ga", "P", "Pd", "La", "P", "Pd", "P", "La", "La", "P", "Pd", "Pd", "Pd", "Pd", "La", "La", "Pd", "Pd", "Pd", "Pd", "Pd", "Pd", "Pd", "Pd", "La", "La", "Pd", "Pd", "Pd", "Pd"], "cartesian_positions_angstrom": [[-1.908, 4.717, -18.216], [1.432, 4.842, -18.288], [-2.404, 7.667, -18.272], [1.826, 7.677, -17.672], [-0.187, 10.935, -17.904], [-0.349, 6.275, -16.676], [-0.1, 3.629, -16.302], [-0.916, 9.441, -16.296], [-2.465, 4.865, -14.784], [-0.212, 7.72, -14.837], [-0.85, 2.125, -14.602], [1.474, 2.122, -14.545], [1.684, 5.368, -14.254], [-0.786, 6.344, -12.89], [2.009, 8.447, -12.153], [0.009, 10.183, -12.144], [-2.01, 8.571, -11.97], [-0.06, 4.394, -11.809], [2.021, 6.981, -10.062], [-1.994, 6.994, -9.982], [0.027, 11.366, -10.076], [0.018, 5.692, -9.888], [2.006, 8.546, -8.049], [-1.991, 8.577, -8.0], [0.012, 10.122, -8.024], [0.001, 4.39, -7.93], [4.002, 5.714, -6.003], [-2.001, 7.021, -6.003], [0.0, 5.714, -6.003], [2.001, 7.021, -6.003], [0.0, 10.119, -4.002], [2.001, 2.857, -4.002], [0.0, 4.406, -4.002], [-2.001, 2.857, -4.002], [4.002, 5.714, -2.001], [-2.001, 7.021, -2.001], [0.0, 5.714, -2.001], [2.001, 7.021, -2.001], [0.0, 10.119, 0.0], [2.001, 2.857, 0.0], [0.0, 4.406, 0.0], [-2.001, 2.857, 0.0], [4.002, 5.714, 2.001], [-2.001, 7.021, 2.001], [0.0, 5.714, 2.001], [2.001, 7.021, 2.001], [0.0, 10.119, 4.002], [2.001, 2.857, 4.002], [0.0, 4.406, 4.002], [-2.001, 2.857, 4.002], [4.002, 5.714, 6.003], [-2.001, 7.021, 6.003], [0.0, 5.714, 6.003], [2.001, 7.021, 6.003], [-0.029, 10.126, 7.923], [0.022, 4.404, 8.03], [-1.945, 8.481, 8.061], [1.89, 8.465, 8.142], [0.338, 6.332, 9.488], [0.672, 10.6, 10.151], [-1.93, 6.872, 10.261], [1.468, 8.227, 10.859], [0.179, 3.376, 10.942], [1.675, 5.783, 11.365], [-0.723, 9.763, 12.029], [1.474, 9.266, 13.14], [-0.598, 6.693, 13.159], [3.377, 6.531, 13.621], [1.421, 3.349, 13.57], [-2.485, 4.968, 15.096], [1.36, 7.816, 15.167], [1.339, 5.067, 15.215], [-2.545, 7.645, 15.45], [-0.578, 9.299, 16.721], [-0.583, 3.564, 16.78], [3.356, 6.416, 16.802], [-0.516, 6.409, 16.798], [-2.59, 4.996, 18.318], [1.436, 4.986, 18.334], [1.413, 7.885, 18.391], [-2.573, 7.854, 18.339], [-0.653, 9.298, 19.944], [-0.49, 3.557, 19.959], [-0.591, 6.392, 19.89], [3.439, 6.412, 19.944], [1.314, 7.903, 21.367], [-2.51, 7.92, 21.566], [1.52, 5.017, 21.704], [-2.572, 4.91, 21.388]]}}, {"contact_face": "(100)", "contact_strains_percent": [1.1, -3.8], "area_angstrom2": 68.6, "formula": "Ga18In19La16P39Pd46", "electron_barrier_eV": 0.78, "hole_barrier_eV": 0.96, "interface_energy_J_per_m2": 0.06, "rough_electron_barriers_at_the_semiconductors_upper_and_lower_faces_from_the_field_in_its_middle_eV": [0.86, 0.7], "k_mesh": [6, 2, 1], "largest_force_eV_per_angstrom": 0.101, "relaxation_settled": true, "thickest_mixed_layer_angstrom": 1.5, "contact_atoms": 62, "contact_atoms_over_3.6_angstrom_from_the_semiconductors": 40, "structure_from_the_learned_potential": {"lattice_angstrom": [[0.0, 5.714, 0.0], [-12.006, 0.0, 0.0], [0.663, -2.33, 41.967]], "species": ["Pd", "Pd", "Pd", "Pd", "La", "La", "La", "La", "P", "P", "In", "In", "Pd", "Pd", "Pd", "Pd", "P", "P", "P", "P", "P", "Ga", "Ga", "Ga", "In", "In", "In", "P", "P", "P", "Ga", "P", "Ga", "P", "Ga", "P", "P", "In", "P", "In", "P", "In", "Ga", "P", "Ga", "P", "Ga", "P", "P", "In", "P", "In", "P", "In", "Ga", "P", "Ga", "P", "Ga", "P", "P", "In", "P", "In", "P", "In", "Ga", "P", "Ga", "P", "Ga", "P", "P", "P", "P", "In", "In", "In", "Ga", "P", "Ga", "Ga", "P", "P", "Pd", "Pd", "In", "In", "P", "P", "La", "La", "La", "La", "Pd", "Pd", "Pd", "Pd", "Pd", "Pd", "Pd", "Pd", "Pd", "Pd", "Pd", "Pd", "La", "La", "La", "La", "Pd", "Pd", "Pd", "Pd", "Pd", "Pd", "Pd", "Pd", "Pd", "Pd", "Pd", "Pd", "La", "La", "La", "La", "Pd", "Pd", "Pd", "Pd", "Pd", "Pd", "Pd", "Pd", "Pd", "Pd", "Pd", "Pd"], "cartesian_positions_angstrom": [[-6.662, 4.517, -15.592], [-0.656, 4.428, -15.472], [-3.702, 1.55, -15.383], [-9.682, 1.717, -15.244], [-9.621, 4.603, -14.9], [-0.708, 1.513, -14.799], [-6.691, 1.738, -14.81], [-3.65, 4.367, -14.745], [-6.668, 4.809, -13.308], [-0.279, 4.08, -13.176], [-3.891, 1.327, -12.727], [-9.968, 2.144, -12.574], [-1.401, 5.71, -11.955], [-5.833, 3.096, -11.889], [-10.558, 5.086, -11.912], [-1.856, 2.886, -11.823], [-8.186, 4.146, -11.89], [-3.711, 4.395, -11.765], [-5.971, 1.359, -10.234], [-9.979, 1.28, -10.123], [-2.086, 1.38, -10.016], [-7.938, 5.693, -10.003], [-0.035, 5.839, -9.798], [-4.052, 5.698, -9.798], [-6.026, 2.76, -8.095], [-9.958, 2.854, -8.042], [-1.997, 2.904, -7.976], [-7.964, 4.405, -8.007], [-11.975, 4.388, -7.968], [-4.05, 4.348, -7.902], [-8.004, 0.0, -6.003], [-10.005, 1.308, -6.003], [-4.002, 0.0, -6.003], [-6.003, 1.308, -6.003], [0.0, 0.0, -6.003], [-2.001, 1.308, -6.003], [-8.004, 4.406, -4.002], [-10.005, 2.857, -4.002], [-4.002, 4.406, -4.002], [-6.003, 2.857, -4.002], [0.0, 4.406, -4.002], [-2.001, 2.857, -4.002], [-8.004, 0.0, -2.001], [-10.005, 1.308, -2.001], [-4.002, 0.0, -2.001], [-6.003, 1.308, -2.001], [0.0, 0.0, -2.001], [-2.001, 1.308, -2.001], [-8.004, 4.406, 0.0], [-10.005, 2.857, 0.0], [-4.002, 4.406, 0.0], [-6.003, 2.857, 0.0], [0.0, 4.406, 0.0], [-2.001, 2.857, 0.0], [-8.004, 0.0, 2.001], [-10.005, 1.308, 2.001], [-4.002, 0.0, 2.001], [-6.003, 1.308, 2.001], [0.0, 0.0, 2.001], [-2.001, 1.308, 2.001], [-8.004, 4.406, 4.002], [-10.005, 2.857, 4.002], [-4.002, 4.406, 4.002], [-6.003, 2.857, 4.002], [0.0, 4.406, 4.002], [-2.001, 2.857, 4.002], [-8.004, 0.0, 6.003], [-10.005, 1.308, 6.003], [-4.002, 0.0, 6.003], [-6.003, 1.308, 6.003], [0.0, 0.0, 6.003], [-2.001, 1.308, 6.003], [-0.002, 4.306, 7.87], [-3.958, 4.425, 8.014], [-8.055, 4.424, 8.013], [-6.006, 2.936, 7.963], [-2.009, 2.785, 8.077], [-10.004, 2.784, 8.079], [-12.008, 5.593, 9.783], [-6.012, 1.307, 9.892], [-3.979, 5.752, 9.997], [-8.043, 5.75, 9.996], [-1.906, 1.326, 10.209], [-10.113, 1.329, 10.214], [-1.51, 4.788, 11.668], [-10.508, 4.784, 11.671], [-0.011, 2.524, 11.764], [-6.012, 2.724, 11.926], [-3.897, 4.503, 12.01], [-8.121, 4.501, 12.012], [-2.953, 2.081, 13.618], [-9.069, 2.079, 13.619], [-0.007, 5.04, 14.124], [-6.008, 5.088, 14.152], [-2.994, 4.99, 14.262], [-9.021, 4.989, 14.265], [-0.006, 2.143, 14.426], [-6.006, 2.154, 14.497], [-1.573, 3.563, 16.217], [-10.443, 3.564, 16.216], [-10.441, 0.72, 16.223], [-1.576, 0.722, 16.225], [-4.419, 3.578, 16.239], [-7.594, 3.576, 16.239], [-4.41, 0.732, 16.25], [-7.604, 0.733, 16.251], [-0.009, 5.0, 18.315], [-9.019, 2.156, 18.381], [-6.01, 5.004, 18.33], [-3.003, 2.156, 18.384], [-0.007, 2.145, 18.331], [-9.02, 5.01, 18.42], [-6.009, 2.149, 18.328], [-3.0, 5.011, 18.426], [-10.54, 0.725, 20.477], [-7.492, 3.579, 20.479], [-4.528, 0.727, 20.484], [-1.482, 3.574, 20.483], [-1.479, 0.723, 20.484], [-10.537, 3.58, 20.48], [-7.491, 0.731, 20.478], [-4.526, 3.577, 20.486], [-0.008, 5.002, 22.642], [-9.023, 2.157, 22.602], [-6.014, 5.012, 22.623], [-2.999, 2.14, 22.61], [-0.001, 2.145, 22.62], [-9.024, 5.016, 22.535], [-6.022, 2.156, 22.622], [-2.995, 4.998, 22.547], [-10.477, 0.703, 24.724], [-7.581, 3.662, 24.72], [-4.463, 0.697, 24.704], [-1.516, 3.538, 24.741], [-1.525, 0.666, 24.751], [-10.476, 3.614, 24.758], [-7.577, 0.732, 24.71], [-4.464, 3.591, 24.678]]}, "structure_relaxed_in_r2scan": {"lattice_angstrom": [[0.0, 5.714, 0.0], [-12.006, 0.0, 0.0], [0.685, -2.344, 41.959]], "species": ["Pd", "Pd", "Pd", "Pd", "La", "La", "La", "La", "P", "P", "In", "In", "Pd", "Pd", "Pd", "Pd", "P", "P", "P", "P", "P", "Ga", "Ga", "Ga", "In", "In", "In", "P", "P", "P", "Ga", "P", "Ga", "P", "Ga", "P", "P", "In", "P", "In", "P", "In", "Ga", "P", "Ga", "P", "Ga", "P", "P", "In", "P", "In", "P", "In", "Ga", "P", "Ga", "P", "Ga", "P", "P", "In", "P", "In", "P", "In", "Ga", "P", "Ga", "P", "Ga", "P", "P", "P", "P", "In", "In", "In", "Ga", "P", "Ga", "Ga", "P", "P", "Pd", "Pd", "In", "In", "P", "P", "La", "La", "La", "La", "Pd", "Pd", "Pd", "Pd", "Pd", "Pd", "Pd", "Pd", "Pd", "Pd", "Pd", "Pd", "La", "La", "La", "La", "Pd", "Pd", "Pd", "Pd", "Pd", "Pd", "Pd", "Pd", "Pd", "Pd", "Pd", "Pd", "La", "La", "La", "La", "Pd", "Pd", "Pd", "Pd", "Pd", "Pd", "Pd", "Pd", "Pd", "Pd", "Pd", "Pd"], "cartesian_positions_angstrom": [[-6.677, 4.535, -15.54], [-0.677, 4.441, -15.449], [-3.725, 1.581, -15.365], [-9.704, 1.71, -15.207], [-9.637, 4.586, -14.944], [-0.738, 1.557, -14.898], [-6.694, 1.712, -14.874], [-3.68, 4.412, -14.785], [-6.654, 4.829, -13.267], [-0.344, 4.132, -13.192], [-3.864, 1.395, -12.731], [-9.976, 2.122, -12.56], [-1.403, 5.744, -11.94], [-5.841, 3.085, -11.843], [-10.62, 5.009, -11.887], [-1.778, 2.897, -11.785], [-8.211, 4.173, -11.897], [-3.69, 4.4, -11.816], [-5.952, 1.335, -10.222], [-9.952, 1.273, -10.129], [-2.084, 1.36, -9.99], [-7.918, 5.671, -10.018], [-0.026, 5.834, -9.813], [-4.038, 5.674, -9.824], [-6.017, 2.759, -8.098], [-9.96, 2.849, -8.053], [-1.992, 2.9, -7.978], [-7.961, 4.401, -8.0], [-11.972, 4.388, -7.968], [-4.043, 4.346, -7.908], [-8.004, 0.0, -6.003], [-10.005, 1.308, -6.003], [-4.002, 0.0, -6.003], [-6.003, 1.308, -6.003], [0.0, 0.0, -6.003], [-2.001, 1.308, -6.003], [-8.004, 4.406, -4.002], [-10.005, 2.857, -4.002], [-4.002, 4.406, -4.002], [-6.003, 2.857, -4.002], [0.0, 4.406, -4.002], [-2.001, 2.857, -4.002], [-8.004, 0.0, -2.001], [-10.005, 1.308, -2.001], [-4.002, 0.0, -2.001], [-6.003, 1.308, -2.001], [0.0, 0.0, -2.001], [-2.001, 1.308, -2.001], [-8.004, 4.406, 0.0], [-10.005, 2.857, 0.0], [-4.002, 4.406, 0.0], [-6.003, 2.857, 0.0], [0.0, 4.406, 0.0], [-2.001, 2.857, 0.0], [-8.004, 0.0, 2.001], [-10.005, 1.308, 2.001], [-4.002, 0.0, 2.001], [-6.003, 1.308, 2.001], [0.0, 0.0, 2.001], [-2.001, 1.308, 2.001], [-8.004, 4.406, 4.002], [-10.005, 2.857, 4.002], [-4.002, 4.406, 4.002], [-6.003, 2.857, 4.002], [0.0, 4.406, 4.002], [-2.001, 2.857, 4.002], [-8.004, 0.0, 6.003], [-10.005, 1.308, 6.003], [-4.002, 0.0, 6.003], [-6.003, 1.308, 6.003], [0.0, 0.0, 6.003], [-2.001, 1.308, 6.003], [-0.002, 4.298, 7.874], [-3.967, 4.423, 8.011], [-8.044, 4.423, 8.01], [-6.005, 2.925, 7.969], [-2.017, 2.787, 8.082], [-9.993, 2.786, 8.082], [-12.01, 5.587, 9.79], [-6.008, 1.308, 9.902], [-3.97, 5.737, 10.011], [-8.045, 5.736, 10.011], [-1.908, 1.313, 10.192], [-10.106, 1.313, 10.194], [-1.514, 4.785, 11.661], [-10.502, 4.783, 11.662], [-0.007, 2.523, 11.788], [-6.006, 2.691, 11.966], [-3.906, 4.502, 12.02], [-8.108, 4.501, 12.019], [-2.964, 2.108, 13.618], [-9.054, 2.107, 13.614], [-0.004, 5.022, 14.182], [-6.009, 5.1, 14.194], [-2.991, 5.001, 14.229], [-9.027, 5.0, 14.229], [-0.006, 2.129, 14.418], [-6.01, 2.156, 14.51], [-1.594, 3.559, 16.203], [-10.426, 3.56, 16.203], [-10.419, 0.735, 16.217], [-1.598, 0.734, 16.218], [-4.403, 3.577, 16.233], [-7.616, 3.577, 16.231], [-4.389, 0.739, 16.249], [-7.628, 0.739, 16.248], [-0.005, 5.004, 18.313], [-9.011, 2.162, 18.413], [-6.011, 5.004, 18.32], [-3.007, 2.162, 18.416], [-0.006, 2.148, 18.284], [-9.015, 5.016, 18.388], [-6.009, 2.146, 18.264], [-3.005, 5.015, 18.388], [-10.546, 0.724, 20.482], [-7.482, 3.586, 20.478], [-4.54, 0.722, 20.481], [-1.475, 3.581, 20.482], [-1.479, 0.717, 20.483], [-10.544, 3.588, 20.477], [-7.48, 0.727, 20.482], [-4.54, 3.582, 20.479], [-0.005, 5.004, 22.628], [-9.022, 2.166, 22.576], [-6.01, 5.005, 22.624], [-3.005, 2.149, 22.584], [-0.002, 2.145, 22.653], [-9.017, 5.02, 22.581], [-6.024, 2.151, 22.673], [-3.0, 5.005, 22.58], [-10.471, 0.711, 24.729], [-7.578, 3.648, 24.746], [-4.474, 0.705, 24.724], [-1.517, 3.541, 24.743], [-1.54, 0.683, 24.74], [-10.483, 3.609, 24.754], [-7.571, 0.728, 24.726], [-4.46, 3.585, 24.69]]}}, {"contact_face": "(110)", "contact_strains_percent": [-3.8, -4.7], "area_angstrom2": 68.6, "formula": "Ga18In17La15P39Pd36", "electron_barrier_eV": 0.96, "hole_barrier_eV": 0.77, "interface_energy_J_per_m2": -0.04, "rough_electron_barriers_at_the_semiconductors_upper_and_lower_faces_from_the_field_in_its_middle_eV": [1.07, 0.85], "k_mesh": [4, 4, 1], "largest_force_eV_per_angstrom": 0.087, "relaxation_settled": true, "thickest_mixed_layer_angstrom": 3.1, "contact_atoms": 51, "contact_atoms_over_3.6_angstrom_from_the_semiconductors": 23, "structure_from_the_learned_potential": {"lattice_angstrom": [[4.002, 5.714, 0.0], [-8.004, 5.714, 0.0], [-0.65, 0.312, 38.419]], "species": ["Pd", "Pd", "La", "La", "La", "Pd", "Pd", "Pd", "Pd", "P", "P", "Pd", "In", "P", "La", "La", "Pd", "Pd", "La", "Pd", "P", "P", "Ga", "P", "Ga", "Ga", "In", "In", "In", "P", "P", "P", "Ga", "P", "Ga", "P", "Ga", "P", "P", "In", "P", "In", "P", "In", "Ga", "P", "Ga", "P", "Ga", "P", "P", "In", "P", "In", "P", "In", "Ga", "P", "Ga", "P", "Ga", "P", "P", "In", "P", "In", "P", "In", "Ga", "P", "Ga", "P", "Ga", "P", "P", "P", "P", "In", "In", "In", "Ga", "Ga", "P", "P", "Ga", "P", "P", "Pd", "In", "La", "La", "Pd", "La", "P", "P", "Pd", "Pd", "Pd", "Pd", "Pd", "Pd", "La", "La", "La", "Pd", "Pd", "Pd", "Pd", "Pd", "Pd", "Pd", "Pd", "Pd", "Pd", "Pd", "Pd", "La", "La", "La", "Pd", "Pd", "Pd", "Pd", "Pd", "Pd"], "cartesian_positions_angstrom": [[0.612, 7.295, -16.152], [-4.798, 5.255, -15.949], [-1.998, 6.131, -16.035], [-3.665, 9.938, -15.9], [-0.436, 2.292, -15.796], [-5.486, 7.804, -15.31], [1.308, 4.858, -15.227], [-2.813, 3.756, -14.539], [-1.435, 8.656, -14.542], [-0.668, 4.474, -13.746], [3.017, 5.882, -13.691], [-6.566, 5.867, -13.606], [-3.521, 7.508, -13.29], [-4.468, 4.935, -13.315], [0.455, 7.088, -12.868], [1.728, 3.45, -12.443], [-1.689, 9.414, -11.692], [-0.269, 0.979, -11.539], [-2.282, 4.578, -11.288], [-3.938, 7.677, -10.631], [-1.609, 7.366, -10.39], [-2.073, 1.738, -10.269], [-3.718, 10.317, -10.353], [-6.355, 7.274, -10.159], [0.325, 5.734, -10.032], [-4.972, 5.411, -9.992], [-1.96, 8.439, -8.051], [-6.039, 8.568, -7.997], [-1.975, 2.883, -8.003], [0.012, 4.513, -8.003], [-4.036, 4.434, -8.004], [-3.97, 10.028, -7.97], [-4.002, 5.714, -6.003], [-2.001, 7.021, -6.003], [4.002, 5.714, -6.003], [-6.003, 7.021, -6.003], [0.0, 5.714, -6.003], [2.001, 7.021, -6.003], [-4.002, 4.406, -4.002], [-2.001, 8.57, -4.002], [-4.002, 10.119, -4.002], [2.001, 2.857, -4.002], [0.0, 4.406, -4.002], [-2.001, 2.857, -4.002], [-4.002, 5.714, -2.001], [-2.001, 7.021, -2.001], [4.002, 5.714, -2.001], [-6.003, 7.021, -2.001], [0.0, 5.714, -2.001], [2.001, 7.021, -2.001], [-4.002, 4.406, 0.0], [-2.001, 8.57, 0.0], [-4.002, 10.119, 0.0], [2.001, 2.857, 0.0], [0.0, 4.406, 0.0], [-2.001, 2.857, 0.0], [-4.002, 5.714, 2.001], [-2.001, 7.021, 2.001], [4.002, 5.714, 2.001], [-6.003, 7.021, 2.001], [0.0, 5.714, 2.001], [2.001, 7.021, 2.001], [-4.002, 4.406, 4.002], [-2.001, 8.57, 4.002], [-4.002, 10.119, 4.002], [2.001, 2.857, 4.002], [0.0, 4.406, 4.002], [-2.001, 2.857, 4.002], [-4.002, 5.714, 6.003], [-2.001, 7.021, 6.003], [4.002, 5.714, 6.003], [-6.003, 7.021, 6.003], [0.0, 5.714, 6.003], [2.001, 7.021, 6.003], [-3.988, 4.39, 7.89], [-0.028, 4.375, 7.976], [-4.008, 10.132, 8.065], [-2.013, 8.609, 7.999], [-6.001, 8.539, 8.077], [-2.015, 2.781, 8.065], [-3.961, 5.84, 9.718], [-0.111, 5.427, 10.096], [-1.961, 7.1, 10.057], [1.988, 6.861, 10.033], [-3.977, 11.295, 10.198], [-5.981, 7.079, 10.24], [-3.616, 4.128, 11.277], [-1.627, 2.972, 11.473], [-3.185, 8.267, 12.056], [1.219, 3.6, 12.493], [-0.067, 7.303, 12.708], [-4.229, 10.574, 12.68], [-5.403, 5.615, 12.878], [-2.255, 4.87, 12.938], [-0.765, 1.4, 13.016], [-4.73, 8.08, 14.362], [1.871, 5.917, 14.545], [-1.997, 8.928, 14.512], [-0.634, 5.022, 14.714], [-7.204, 7.077, 14.748], [-3.461, 4.064, 14.789], [-2.744, 6.557, 16.031], [-1.372, 2.649, 16.15], [-4.052, 10.319, 16.166], [-0.056, 7.414, 16.096], [1.33, 3.666, 16.147], [-5.38, 5.583, 16.15], [1.962, 6.024, 17.734], [-3.354, 4.138, 17.702], [-4.705, 7.94, 17.695], [0.625, 1.276, 17.744], [-0.71, 5.062, 17.684], [-2.039, 8.885, 17.636], [-1.366, 2.699, 19.306], [-2.695, 6.52, 19.197], [-4.052, 10.288, 19.28], [-0.059, 7.496, 19.23], [-5.358, 5.507, 19.262], [1.289, 3.642, 19.356], [-0.723, 5.09, 20.739], [-2.096, 8.934, 20.884], [0.631, 1.177, 20.805], [1.957, 6.095, 20.804], [-3.321, 4.138, 20.845], [-4.668, 7.878, 20.735]]}, "structure_relaxed_in_r2scan": {"lattice_angstrom": [[4.002, 5.714, 0.0], [-8.004, 5.714, 0.0], [-0.652, 0.303, 38.478]], "species": ["Pd", "Pd", "La", "La", "La", "Pd", "Pd", "Pd", "Pd", "P", "P", "Pd", "In", "P", "La", "La", "Pd", "Pd", "La", "Pd", "P", "P", "Ga", "P", "Ga", "Ga", "In", "In", "In", "P", "P", "P", "Ga", "P", "Ga", "P", "Ga", "P", "P", "In", "P", "In", "P", "In", "Ga", "P", "Ga", "P", "Ga", "P", "P", "In", "P", "In", "P", "In", "Ga", "P", "Ga", "P", "Ga", "P", "P", "In", "P", "In", "P", "In", "Ga", "P", "Ga", "P", "Ga", "P", "P", "P", "P", "In", "In", "In", "Ga", "Ga", "P", "P", "Ga", "P", "P", "Pd", "In", "La", "La", "Pd", "La", "P", "P", "Pd", "Pd", "Pd", "Pd", "Pd", "Pd", "La", "La", "La", "Pd", "Pd", "Pd", "Pd", "Pd", "Pd", "Pd", "Pd", "Pd", "Pd", "Pd", "Pd", "La", "La", "La", "Pd", "Pd", "Pd", "Pd", "Pd", "Pd"], "cartesian_positions_angstrom": [[0.61, 7.324, -16.17], [-4.775, 5.236, -16.001], [-1.978, 6.121, -16.045], [-3.682, 9.941, -15.953], [-0.438, 2.291, -15.804], [-5.485, 7.767, -15.316], [1.316, 4.9, -15.256], [-2.797, 3.767, -14.533], [-1.415, 8.709, -14.525], [-0.653, 4.45, -13.75], [3.013, 5.921, -13.714], [-6.585, 5.787, -13.61], [-3.526, 7.5, -13.348], [-4.46, 4.933, -13.218], [0.451, 7.085, -12.862], [1.744, 3.501, -12.422], [-1.737, 9.384, -11.699], [-0.266, 0.985, -11.572], [-2.241, 4.575, -11.287], [-3.973, 7.678, -10.696], [-1.642, 7.355, -10.378], [-2.076, 1.749, -10.285], [-3.709, 10.329, -10.336], [-6.355, 7.261, -10.156], [0.409, 5.641, -10.068], [-4.962, 5.411, -10.016], [-1.94, 8.446, -8.051], [-6.065, 8.573, -7.99], [-1.974, 2.874, -8.013], [0.006, 4.515, -7.994], [-4.028, 4.433, -8.005], [-3.978, 10.025, -7.963], [-4.002, 5.714, -6.003], [-2.001, 7.021, -6.003], [4.002, 5.714, -6.003], [-6.003, 7.021, -6.003], [0.0, 5.714, -6.003], [2.001, 7.021, -6.003], [-4.002, 4.406, -4.002], [-2.001, 8.57, -4.002], [-4.002, 10.119, -4.002], [2.001, 2.857, -4.002], [0.0, 4.406, -4.002], [-2.001, 2.857, -4.002], [-4.002, 5.714, -2.001], [-2.001, 7.021, -2.001], [4.002, 5.714, -2.001], [-6.003, 7.021, -2.001], [0.0, 5.714, -2.001], [2.001, 7.021, -2.001], [-4.002, 4.406, 0.0], [-2.001, 8.57, 0.0], [-4.002, 10.119, 0.0], [2.001, 2.857, 0.0], [0.0, 4.406, 0.0], [-2.001, 2.857, 0.0], [-4.002, 5.714, 2.001], [-2.001, 7.021, 2.001], [4.002, 5.714, 2.001], [-6.003, 7.021, 2.001], [0.0, 5.714, 2.001], [2.001, 7.021, 2.001], [-4.002, 4.406, 4.002], [-2.001, 8.57, 4.002], [-4.002, 10.119, 4.002], [2.001, 2.857, 4.002], [0.0, 4.406, 4.002], [-2.001, 2.857, 4.002], [-4.002, 5.714, 6.003], [-2.001, 7.021, 6.003], [4.002, 5.714, 6.003], [-6.003, 7.021, 6.003], [0.0, 5.714, 6.003], [2.001, 7.021, 6.003], [-3.978, 4.383, 7.89], [0.006, 4.396, 7.972], [-3.998, 10.132, 8.041], [-2.012, 8.6, 8.002], [-5.987, 8.535, 8.079], [-1.974, 2.818, 8.026], [-3.924, 5.82, 9.728], [-0.019, 5.429, 10.112], [-1.97, 7.126, 10.079], [2.04, 6.918, 9.964], [-3.987, 11.293, 10.189], [-5.947, 7.076, 10.252], [-3.618, 4.124, 11.32], [-1.627, 2.922, 11.536], [-3.215, 8.27, 12.042], [1.172, 3.532, 12.486], [-0.087, 7.249, 12.67], [-4.293, 10.532, 12.662], [-5.453, 5.575, 12.88], [-2.22, 4.845, 12.932], [-0.782, 1.345, 13.084], [-4.729, 8.066, 14.38], [1.835, 5.927, 14.561], [-2.019, 8.891, 14.497], [-0.668, 5.0, 14.751], [-7.217, 7.098, 14.783], [-3.481, 4.043, 14.746], [-2.761, 6.542, 16.034], [-1.404, 2.657, 16.209], [-4.061, 10.315, 16.166], [-0.07, 7.413, 16.113], [1.324, 3.673, 16.182], [-5.39, 5.558, 16.145], [1.957, 6.008, 17.754], [-3.369, 4.151, 17.714], [-4.715, 7.94, 17.707], [0.616, 1.26, 17.751], [-0.724, 5.084, 17.726], [-2.046, 8.876, 17.634], [-1.369, 2.699, 19.331], [-2.715, 6.52, 19.229], [-4.057, 10.282, 19.294], [-0.08, 7.5, 19.265], [-5.376, 5.51, 19.271], [1.283, 3.641, 19.385], [-0.715, 5.08, 20.774], [-2.113, 8.933, 20.933], [0.637, 1.171, 20.84], [1.946, 6.102, 20.818], [-3.332, 4.138, 20.882], [-4.681, 7.88, 20.773]]}}], "notes_on_the_results": {"notes": ["in cells 1 and 3 the two interfaces together are rich in the semiconductor's anions, as the search could choose among a face's endings and add atoms; a real contact with fewer to draw on could have another barrier", "in 2 of its 3 cells the two crystals have mixed, so the interface isn't abrupt: the barrier there is that of the mixed layer found, and not of the contact's own crystal and face, and the interface energy includes the heat of that reaction, as far as this thin cell and short search let it go", "the search could add or remove atoms at the chemical potentials given, as if from a reservoir, and the interface energy includes what that gained; had the two crystals been their only source, with pure elements left over or the alloy's proportions shifted, the same cells would give 0.53 J/m², or less if those elements reacted in turn"]}, "run_times": ["structure search with the learned potential PET-MAD, 3 runs (89 to 138 atoms): 510 to 896 s each on 16 vCPUs (AMD EPYC).", "r²SCAN relaxation in our DFT code, 3 runs (89 to 138 atoms): 81 to 214 s each on 16 vCPUs (AMD EPYC, Intel Xeon).", "r²SCAN single point in our DFT code (89 atoms): 322 s on 16 vCPUs (AMD EPYC).", "r²SCAN single point in our DFT code, 2 runs (125 to 138 atoms): 181 to 246 s each on 16 vCPUs (AMD EPYC, Intel Xeon)."]}